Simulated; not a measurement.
{"formula": "KNaPuCl6", "space_group": "P-31c", "property": "magnetic ground state among collinear orders", "method": {"name": "r²SCAN+U (U = 1 eV on Pu)", "program": "dft", "known_error": "Our tests don't give its error for the magnetic order of a compound of Np or Pu, and it can choose the wrong order, or give one to a crystal that really has none."}, "notes": ["The moments are spins alone, and a site's is that within a sphere whose radius is about 0.4 of its atom's shortest bond.", "The values with spin–orbit coupling rest on a further run, with no atom moved and the spins started along c. All the others leave it out. A small change in an actinide's spin doesn't show that the coupling matters little.", "The moments on plutonium are the spins alone, without the orbital moment, which opposes the spin and is usually as large or larger. The real moments on plutonium, and their order, may be quite different, or they may vanish."], "caution": "Some of these results are doubtful; see the notes after them.", "structure": {"cell": {"a": 7.086, "c": 13.162}, "sites": [["K", "2b", 0, 0, 0], ["Na", "2c", "1/3", "2/3", 0.25], ["Pu", "2d", "2/3", "1/3", 0.25], ["Cl", "12i", 0.02, 0.3729, 0.6378]], "relaxed_in": "r²SCAN+U (U = 1 eV on Pu)", "starting_structure": "a calculated one from the Alexandria database"}, "values": {"magnetic_order": "ferromagnetic", "kind_of_order_is_decided_in_this_method": false, "net_moment_μB_per_formula_unit": 4.0, "magnetisation_T": 0.16, "site_moments_μB": {"Pu": 3.86}, "with_spin_orbit": {"sizes_of_spin_moments_μB": {"Pu": 3.68}, "net_spin_moment_μB_per_formula_unit": 3.86}, "without_it_on_the_same_k_points": {"sizes_of_spin_moments_μB": {"Pu": 3.86}, "net_spin_moment_μB_per_formula_unit": 4.0}, "list_of_orders": [{"order": "parallel spins", "energy_meV_per_magnetic_atom": 0}, {"order": "spins opposed in none of the Pu–Pu pairs at 7.04 Å, none at 7.11 Å and half at 7.74 Å", "energy_meV_per_magnetic_atom": 0.0}, {"order": "spins opposed in none of the Pu–Pu pairs at 7.04 Å, none at 7.11 Å and all at 7.74 Å", "energy_meV_per_magnetic_atom": 0.0}, {"order": "spins opposed in all of the Pu–Pu pairs at 7.04 Å, half at 7.11 Å and all at 7.74 Å", "energy_meV_per_magnetic_atom": 0.1}]}, "ground_state": {"method": "r²SCAN+U", "program": "dft", "energy_above_hull_meV_per_atom": 1}, "notes_on_the_results": {"notes": ["By their coarse meshes of k-points, the list's energies can be several meV off.", "The magnetic order is undecided, since the lowest states are too close to rank with confidence. One of them has opposed spins and no net moment, and the values are for another. The spins lie 7.0 Å or more apart and hardly couple, so they would be paramagnetic at all but the lowest temperatures.", "This is the lowest state found from ten collinear starts. The list's distances and energies, per Pu, are from rougher runs with fewer k-points, on the structure relaxed from parallel spins. In the rougher runs, an opposed order at +0.1 meV per Pu has a gap in r²SCAN+U that is 0.10 eV wider than parallel spins'. The list leaves out further states, from +0.1 up.", "An order of the f orbitals strains the crystal by up to 0.7% and shifts atoms by up to 0.07 Å, which is averaged out in the structure that is given.", "The electrons with a U may settle in several states, and this is the lowest that a search found in this cell. The orbitals with a U have less symmetry than the starting structure, and the atoms were free to follow. A run that starts from free atoms' orbitals, with high parallel spins, ends instead in another insulating state. That lies 27 meV per atom above the lowest state that a search of the orbitals finds, with both on a starting guess that a learned potential had relaxed and DFT hadn't."]}}